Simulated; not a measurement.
{"formula": "CaIr2O6", "space_group": "P-31m", "property": "magnetic ground state among collinear orders", "method": {"name": "r²SCAN", "program": "The DFT code, and the DFT code for spin–orbit coupling, in r²SCAN's locally collinear form", "known_error": "On insulators without a U in our tests, it told rightly whether a magnet has a net moment or is an antiferromagnet in 124 of 135, missed measured ordered moments by 0.4 μB on average, and gave an order to 9 of 22 that really have none."}, "notes": ["The moments are spins alone, and a site's is that within a sphere whose radius is about 0.4 of its atom's shortest bond. That holds only a third to three quarters of a 4d or 5d ion's spin.", "The values with spin–orbit coupling rest on a further run, with no atom moved and the spins started along c. All the others leave it out.", "The ground state's two gaps alone don't show whether spin–orbit coupling has inverted the bands.", "With spin–orbit coupling a gap in r²SCAN is usually too narrow, unless the bands are inverted, so it needn't be nearer the real one than the gap without.", "The magnetic orders were compared without spin–orbit coupling, which is strong on Ir, and can change which is lowest."], "caution": "Some of these results are doubtful; see the notes after them.", "structure": {"cell": {"a": 5.214, "c": 4.92}, "sites": [["Ca", "1a", 0, 0, 0], ["Ir", "2d", "1/3", "2/3", 0.5], ["O", "6k", 0.3651, 0, 0.2882]], "relaxed_in": "r²SCAN", "starting_structure": "a calculated one, made by putting other elements into a structure from the Materials Project or the Crystallography Open Database and relaxing it with the learned potential PET-OMat"}, "values": {"magnetic_order": "antiferromagnetic", "kind_of_order_is_decided_in_this_method": false, "net_moment_μB_per_formula_unit": 0.0, "site_moments_μB": {"Ir": [0.73, -0.73], "O": [0.25, -0.25, 0.0]}, "with_spin_orbit": {"sizes_of_spin_moments_μB": {"Ir": 0.63, "O": {"from": 0.02, "to": 0.22}}}, "without_it_on_the_same_k_points": {"sizes_of_spin_moments_μB": {"Ir": 0.73, "O": {"from": 0.0, "to": 0.25}}}, "list_of_orders": [{"order": "the ground state's order (spins opposed in 1/3 of the Ir–Ir pairs at 3.03 Å and all at 4.82 Å)", "energy_meV_per_magnetic_atom": -48}, {"order": "spins opposed in 1/3 of the Ir–Ir pairs at 3.03 Å and none at 4.82 Å", "energy_meV_per_magnetic_atom": -44}, {"order": "spins opposed in none of the Ir–Ir pairs at 3.03 Å and all at 4.82 Å (0.5 μB on Ir)", "energy_meV_per_magnetic_atom": -3.1}, {"order": "parallel spins (0.5 μB on Ir)", "energy_meV_per_magnetic_atom": 0}, {"order": "spins opposed in all of the Ir–Ir pairs at 3.03 Å and all at 4.82 Å (0.4 μB on Ir)", "energy_meV_per_magnetic_atom": 95}]}, "ground_state": {"method": "r²SCAN", "program": "The DFT code, and the DFT code for spin–orbit coupling, in r²SCAN's locally collinear form", "energy_above_hull_meV_per_atom": 14}, "notes_on_the_results": {"notes": ["By their coarse meshes of k-points, the list's energies can be several meV off.", "Another structure of this formula, one built by analogy with a form of CaTa₂O₆, in space group Pnma, lies 11 meV per atom below the crystal.", "The magnetic order is undecided, since the states that were compared may fill their orbitals differently. The values are for the one that ends lowest. Spins are opposed in 1/3 of the Ir–Ir pairs at 3.01 Å. The spins form (101) layers 1.1 to 2.2 Å apart, two up and two down.", "This is the lowest state found from 13 collinear starts. The list's distances and energies, per Ir, are from rougher runs with fewer k-points, on the structure to which parallel spins first relaxed. With the two compared states relaxed and with the full k-points, this state lies 51 meV per Ir below parallel spins. The list leaves out further states, from +28 up. In the list, the states at −3.1, 0 and +95 are metals.", "The starting structure's symmetry leaves electrons in a partly filled degenerate level, which this order's lower symmetry splits. Parallel spins weren't found with it split alike, so the difference between the two isn't a coupling of spins alone.", "In its magnetic order, a distortion strains the crystal by up to 1.4% and shifts atoms by up to 0.02 Å, which is averaged out in the structure that is given. Before that averaging, Ir has 6 O (2 at 1.93, 2 at 1.96 and 2 at 1.99 Å).", "Without a U, the gap in r²SCAN of a compound with moments on an open d shell can be several times too narrow.", "By the formula's charges, its Ir has four 5d electrons, and in an octahedron spin–orbit coupling usually leaves such an ion with no moment (J = 0). So the real crystal may well have no moments on Ir, and no order of them. In our tests K₂OsBr₆ and Ba₂YIrO₆ kept their moments even with the coupling, though both are really non-magnetic (Warzanowski et al., doi:10.1103/PhysRevB.108.125120, 2023; and Hammerath et al., arXiv:1707.06027, 2017).", "The two runs' gaps are 0.23 eV with the coupling and 0.49 eV without it. The gap with the coupling is given as it stands, so its difference from the ground state's own gap includes the change of PAW data. The spins' common axis was held where it started, and another may be lower in energy.", "With spin–orbit coupling, Ir's spin density can point many ways within each atom, and r²SCAN has no unique form for that. The run with it takes the locally collinear form, which follows the spin's direction at each point. The gap and Ir's spin can depend strongly on that choice, and on the code. The projected form, which is the DFT code's default and takes only the spin along one axis, tends to give narrower gaps, and the multicollinear form wider ones. None is known to be the most accurate.", "The integral of the spin density's size, whatever its direction, is 2.94 μB per formula unit with the coupling and 3.39 without it."]}}